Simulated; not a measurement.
{"formula": "PbGdCuS3", "space_group": "Cmcm", "property": "magnetic ground state among collinear orders", "method": {"name": "r²SCAN", "program": "dft", "known_error": "On compounds whose moments are Gd's in our tests, it told rightly whether a magnet has a net moment or is an antiferromagnet in 74 of 88, and gave a net moment to 14 of the 68 antiferromagnets. Its competing phases and elements may have used any of our builds. Put on one zero, their energies agreed within 0.13 meV per atom in nine of ten, but about one magnetic run in fifty ended in another state."}, "notes": ["The moments are spins alone, and a site's is that within a sphere whose radius is about 0.4 of its atom's shortest bond.", "The values with spin–orbit coupling rest on a further run, with no atom moved and the spins started along c. All the others leave it out.", "The gap in r²SCAN is typically 20 to 30% too narrow, by our tests.", "With spin–orbit coupling a gap in r²SCAN is usually too narrow, so it needn't be nearer the real one than the gap without."], "caution": "Some of these results are doubtful; see the notes after them.", "structure": {"cell": {"a": 3.937, "b": 12.998, "c": 10.36}, "sites": [["Pb", "4c", 0, 0.246, 0.25], ["Gd", "4a", 0, 0, 0], ["Cu", "4c", 0, 0.5291, 0.25], ["S", "4c", 0, 0.9243, 0.25], ["S", "8f", 0, 0.3624, 0.5727]], "relaxed_in": "r²SCAN", "starting_structure": "a calculated one, made by putting other elements into a structure from the Materials Project or the Crystallography Open Database and relaxing it with the learned potential PET-OMat"}, "values": {"magnetic_order": "antiferromagnetic", "kind_of_order_is_decided_in_this_method": true, "net_moment_μB_per_formula_unit": 0.0, "site_moments_μB": {"Gd": [6.96, -6.96]}, "with_spin_orbit": {"sizes_of_spin_moments_μB": {"Gd": 6.93}}, "without_it_on_the_same_k_points": {"sizes_of_spin_moments_μB": {"Gd": 6.96}}, "list_of_orders": [{"order": "the ground state's order (spins opposed in all of the Gd–Gd pairs at 3.94 Å, all at 5.18 Å and half at 6.79 Å)", "energy_meV_per_magnetic_atom": -1.2}, {"order": "spins opposed in all of the Gd–Gd pairs at 3.94 Å, half at 5.18 Å and half at 6.79 Å", "energy_meV_per_magnetic_atom": -0.9}, {"order": "spins opposed in none of the Gd–Gd pairs at 3.94 Å, all at 5.18 Å and none at 6.79 Å", "energy_meV_per_magnetic_atom": -0.9}, {"order": "spins opposed in all of the Gd–Gd pairs at 3.94 Å, none at 5.18 Å and half at 6.79 Å", "energy_meV_per_magnetic_atom": -0.8}, {"order": "parallel spins", "energy_meV_per_magnetic_atom": 0}]}, "ground_state": {"method": "r²SCAN", "program": "dft", "energy_above_hull_meV_per_atom": 1}, "notes_on_the_results": {"notes": ["By their coarse meshes of k-points, the list's energies can be several meV off.", "Spins are opposed in all of the Gd–Gd pairs at 3.94 Å and in all at 5.18 Å. The spins form alternating (112) layers, 3.0 Å apart.", "This is the lowest state found from nine collinear starts. The list's distances and energies, per Gd, are from rougher runs with fewer k-points, on the structure relaxed from parallel spins. With the full k-points, and relaxed only where that promised a gain, this state lies 1.0 meV per Gd below parallel spins. Relaxing this order promised next to no gain, so its structure is the one to which the parallel start relaxed. The list leaves out further states, from −0.8 up.", "The ground state's band edges weren't searched for again with spin–orbit coupling, so its gap with that may be too wide."]}}